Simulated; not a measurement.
{"formula": "LiVS2", "space_group": "P-3m1", "property": "surface energy and work function", "of": {"face": "(1 0 -1 1)", "terminations": ["Li, with S at 1.06 Å beneath it as cut", "S, with V at 0.28 Å beneath it as cut"]}, "method": {"name": "r²SCAN on a slab", "program": "dft", "known_error": "In our r²SCAN tests on four faces of Fe and Ni, work functions were 0.25 to 1.0 eV too low, and Fe's mean surface energy matched measurement; other magnets' are untested."}, "notes": ["The slab was started in the crystal's magnetic order, and no other was tried at the face.", "The surface stress is rough: in our test on one face of a metal, it went from 0.8 to 1.9 N/m with the mesh and the thickness.", "The moments are sizes, for each element's outermost atoms, however deep those lie. Each is within a sphere whose radius is about 0.4 of its atom's shortest bond, so a change in that bond at the face changes the value by that alone.", "The cut breaks 12.7 Li–S (2.58 to 2.59 Å) and 8.5 V–S (2.43 Å) bonds per nm², for the two new faces together.", "The slab's two sides differ, so its energy and stress are their means, and any pair of numbers is in the order of the terminations.", "The slab is bare and stoichiometric. A learned potential (PET-OMat) chose its cut and starting positions, from which r²SCAN relaxed it, with its middle held. A reconstruction may have been missed, and no other thickness was tried.", "The remaining notes are on the crystal's structure and ground state.", "r²SCAN can give a metal moments that are too large, or that the real one lacks, and can choose the wrong order."], "caution": "Some of these results are doubtful; see the notes after them.", "values": {"mean_surface_energy_J_per_m2": 0.7, "work_function_eV": [3.53, 5.64], "mean_tensile_surface_stress_averaged_over_directions_N_per_m": 0.3, "outer_atoms_move_out_from_slab_middle_A": [{"Li": -0.48}, {"S": 0.19}], "moment_within_spheres_of_topmost_atoms_μB": [{"V": 1.65}, {"V": 1.0}], "their_moment_within_spheres_in_the_crystal_μB": [{"V": 1.62}, {"V": 1.62}]}, "structure": {"cell": {"a": 3.454, "c": 6.105}, "sites": [["Li", "1a", 0, 0, 0], ["V", "1b", 0, 0, 0.5], ["S", "2d", "1/3", "2/3", 0.2693]], "relaxed_in": "r²SCAN", "starting_structure": "a measured one from the Crystallography Open Database", "slab": {"atoms": 32, "thickness_A": 10.7, "surface_cell": {"a": 6.94, "b": 7.0, "gamma": 76.3}}}, "ground_state": {"method": "r²SCAN", "program": "dft", "energy_above_hull_meV_per_atom": 0, "magnetic_order": "antiferromagnetic", "kind_of_order_is_decided_in_this_method": false}, "notes_on_the_results": {"notes": ["Relaxed in a learned potential, the crystal itself gains a little by distorting, which may have lowered this surface energy by up to 0.05 J/m².", "Another cut of this face gives 0.63 J/m².", "The remaining notes are on the crystal's structure and ground state.", "The magnetic order is undecided, since the states that were compared may fill their orbitals differently.", "In its magnetic order, a distortion strains the crystal by up to 1.0%, which is averaged out in the structure that is given.", "The ground state's bands, in r²SCAN, touch or overlap only slightly, and that functional can close a real gap."]}, "run_times": {"this_property": ["The learned potential PET-OMat, first guess at the structure, which DFT may not use (8 atoms): 11 s on 4 vCPUs (AMD EPYC).", "The learned potential PET-OMat, screening and relaxations of candidate slabs, 4 runs (at most 96 atoms): from 45 s (1 face) to 2.8 min (12 faces) on 16 vCPUs (AMD EPYC), summing to 5.8 min.", "r²SCAN relaxation in a fixed cell, 4 runs (spin-polarised, cell with vacuum): from 74 s (16 atoms, 66 k-points, 6 steps) to 4.2 min (32 atoms, 36 k-points, 6 steps) on 16 vCPUs (Intel Xeon), summing to 12 min.", "r²SCAN single point, 7 runs (spin-polarised): from 27 s (8 atoms, 1,584 k-points) to 3.4 min (32 atoms, 64 k-points, cell with vacuum) on 16 vCPUs (Intel Xeon), summing to 11 min.", "r²SCAN single point with band energies (32 atoms, 64 k-points, bands at 20 k-points, spin-polarised, cell with vacuum): 4.2 min on 16 vCPUs (Intel Xeon).", "Together these used 8.9 vCPU-hours.", "These runs were for 4 cuts of its faces together."]}}